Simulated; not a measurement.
{"formula": "Nb2O2(SO4)3", "space_group": "Pna2_1", "property": "point defect", "of": {"defect": "W on Nb's site", "site": ["Nb", "4a", 0.0646, 0.1242, 0]}, "method": {"name": "r²SCAN supercell at one k-point, searched from several starting structures in PBEsol, relaxed in VASP, given its energies by single points in our DFT code, corrected for its size, and set against HSE06's band edges", "program": "VASP 6.6.1 for the supercells' structures, with our DFT code for their energies, our DFT code for the band edges and the permittivity, and pydefect 0.10.1 for the correction", "known_error": "Twenty donors' levels were 0.15 eV from measured ones on average, but the seven deeper than 0.1 eV were 0.4 off and the worst 1.4; formation energies were 0.5 eV off for Schottky and Frenkel pairs, nearly all in halides, and a like calculation of neutral oxygen vacancies was 0.8 eV off. All those tests but the oxygen vacancies' had VASP's energies for the supercells, and not our DFT code's. The cells weren't relaxed again in our DFT code, which would usually change the energies only slightly. A capture's relaxation and emission peak are more sensitive to that."}, "notes": ["Charges from +1 to −1 were calculated, in a supercell of 76 atoms whose images lie 8.7 Å apart. There, at one mean-value k-point, away from Γ, VASP relaxed twelve defect structures with PBEsol, and then, with r²SCAN, the best at each charge that the defect held. A relaxation stops, often at its first step in the second functional, once it is predicted to gain under 4 meV more in the first or 8 meV in the second, and that gain is counted. One that runs out of steps may have up to 50 meV left. The size correction (after Kumagai and Oba) uses a static permittivity of 5.2 to 10.8 by axis. Of two sites it is on the one that is lowest at a charge of +1, by 0.04 eV in PBEsol. Its other charges were started only there, and on another site its levels may differ.", "Where W has a partly filled d or f shell, its levels are less sure, since r²SCAN misplaces such a shell.", "Only the nearest neighbours are listed, so longer bonds may be left out. In such a compound of Nb, HSE06's gap may be too wide as well as too narrow, and the levels' depths err with it. The edges' error also passes into the formation energies of charged states, and of those with a shallow or localised carrier.", "Spin–orbit coupling is left out, though it is strong in the 5d shell of W, so any level or spin that involves that shell is less sure.", "The remaining notes are on the crystal's structure and ground state.", "In a wide-gap oxide of Ti, V, Nb, Ta, Mo or W, the gap in r²SCAN is typically 0 to 15% below the measured edge of absorption, by our tests."], "caution": "Some of these results are doubtful; see the notes after them.", "structure": {"cell": {"a": 9.964, "b": 11.889, "c": 8.686}, "sites": [["Nb", "4a", 0.0646, 0.1242, 0], ["Nb", "4a", 0.1193, 0.6205, 0.0459], ["S", "4a", 0.0542, 0.1392, 0.4323], ["S", "4a", 0.1675, 0.496, 0.6546], ["S", "4a", 0.2413, 0.3562, 0.1101], ["O", "4a", 0.0074, 0.0389, 0.5185], ["O", "4a", 0.0386, 0.7667, 0.9661], ["O", "4a", 0.0533, 0.4615, 0.5463], ["O", "4a", 0.0581, 0.1161, 0.2694], ["O", "4a", 0.0691, 0.1312, 0.8069], ["O", "4a", 0.1141, 0.5739, 0.7689], ["O", "4a", 0.1234, 0.6497, 0.2348], ["O", "4a", 0.1282, 0.8218, 0.5386], ["O", "4a", 0.137, 0.281, 0.0421], ["O", "4a", 0.1869, 0.1733, 0.4917], ["O", "4a", 0.2121, 0.4693, 0.0445], ["O", "4a", 0.2368, 0.3996, 0.7109], ["O", "4a", 0.2425, 0.3546, 0.2736], ["O", "4a", 0.2459, 0.0627, 0.0427]], "relaxed_in": "r²SCAN", "starting_structure": "a measured one from the Crystallography Open Database"}, "values": {"host_band_gap_eV": 4.75, "stable_charges": [1, 0], "transition_levels": [{"charges": "+1/0", "above_valence_band_eV": 3.06, "below_conduction_band_eV": 1.69}], "formation_energy_with_fermi_level_at_valence_band_top_eV": {"+1": -2.46, "0": 0.6, "-1": 5.4}, "formation_energy_with_fermi_level_in_mid_gap_eV": -0.08, "growth_for_these_energies": {"favours_the_defect": "most", "chemical_potentials_from_elements_at_0_K_eV": {"W": -4.5, "Nb": -6.7}, "in_equilibrium_with": ["elemental S", "solid WO₃ from the Materials Project", "solid WO(SO₄)₂ from the Materials Project"]}, "unpaired_electrons": {"+1": 0, "0": 1}, "capture_of_a_carrier": {"charge_before": 0, "captures": "hole", "zero_phonon_line_eV": 3.06, "relaxation_energy_eV": 1.09, "mean_phonon_energy_meV": 101, "huang_rhys_factor": 10.8, "classical_barrier_to_nonradiative_capture_eV": 0.89, "emission_peak_if_radiative_eV": 1.97, "emission_width_at_300_K_eV": 0.8}}, "ground_state": {"method": "r²SCAN", "program": "our DFT code", "energy_above_hull_meV_per_atom": 0, "magnetic_order": "none"}, "notes_on_the_results": {"notes": ["Aligned by the mean electrostatic potential, HSE06's valence-band top lies 0.79 eV below r²SCAN's, and its conduction-band bottom 0.45 eV above r²SCAN's, whose gap is 3.50 eV with the supercell's settings. Unless it is said below, a deep level stays put while those edges move, so its depth changes by that edge's shift.", "The formation energies and levels are from single points in our DFT code with r²SCAN, at the same k-point, on the structures that VASP relaxed: the perfect cell's and the defect's at charges of +1, 0 and −1. The elements' energies are our DFT code's too, as the chemical potentials are. The structures, the spins, the orbitals that decide which states count and the relaxation that follows a capture are VASP's. So are r²SCAN's own gap and band edges above, and the energy by which the perfect crystal traps a carrier, which therefore compares only roughly with the energies here.", "No negative state was found to be stable in the gap (though the crossing (0/−1) lies only 0.05 eV inside the conduction band).", "At a charge of +1, it has 5 O at 1.68 to 1.98 Å, where Nb had 5 O at 1.68 to 2.07 Å. At a charge of 0, with one unpaired electron and 81% of the atoms' spin on one W, it has 4 O at 1.67 to 2.04 Å, where Nb had 4 O at 1.68 to 2.05 Å.", "At a charge of 0 the defect can capture a hole from the valence-band top, which frees 3.06 eV. The atoms then move, by 2.0 amu^½ Å in mass-weighted distance, and give 1.09 eV to phonons, so the emission peaks at 1.97 eV. Of that relaxation, 0.38 eV is the correction for the cell's size, mostly for the ions' polarisation beyond it. The motion and its forces are only those within the cell. By the forces that set off that motion, the phonons' mean energy is 101 meV, and so the Huang–Rhys factor is 11. That makes the band 0.78 eV wide at half its height in the cold, and 0.80 eV at 300 K. The two states' parabolas cross 0.89 eV up, which is the classical barrier to capture without light. Any error in HSE06's gap passes into these energies. Stiff modes rule the phonons' mean energy, so the Huang–Rhys factor is a lower bound. This isn't the light of a transition within W's own d or f shells, which wasn't calculated. The hole is taken from its band's edge, though by this method it first traps itself in this crystal, by 1.02 eV, which would lower the zero-phonon line by as much. In our tests in GaN, this method's emission peaks were 0.15 to 0.9 eV too low.", "O₂ is taken as no richer than at 1000 K and 1 bar, and all else is at 0 K. With the Fermi level less than 2.46 eV above the valence-band top its energy is below zero, so it would form until it had pushed the Fermi level back."]}, "run_times": {"this_property": ["Our DFT code, r²SCAN single point (76 atoms, 12 k-points): 90 s on 4 vCPUs (Intel Xeon Platinum 8124M).", "Our DFT code, HSE06 single point with band energies (76 atoms, 4 k-points, bands at 3 k-points): 6.2 min on 32 vCPUs (Intel Xeon).", "Our DFT code, r²SCAN single point with band energies (76 atoms, 24 k-points, bands at 4 k-points): 94 s on 4 vCPUs (Intel Xeon 6975P-C).", "Our DFT code, r²SCAN DFPT Γ-point phonons, permittivity and Born charges with their ground state (76 atoms, 12 k-points, further k-points of its own for the field's response): 11 min on 16 vCPUs (Intel Xeon 6975P-C).", "pydefect, finite-size charge corrections, 13 runs: 2 to 4 s each on 4 vCPUs, summing to 33 s.", "Our DFT code, r²SCAN single point, 4 runs (76 atoms, 1 k-point): from 19 s to 51 s (charged cell) on 4 vCPUs (Intel Xeon), summing to 2.5 min.", "Its runs, timed or not, include those on the perfect crystal, and any on an element, but not those behind its hull of competing phases."]}}